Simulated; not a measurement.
{"formula": "Lu2Ni3B6", "space_group": "Cmmm", "property": "magnetic moments under pressure", "method": {"name": "r²SCAN, from cells of slightly less and more volume with the shape and atoms relaxed, at 0 K", "program": "dft", "known_error": "In our tests of r²SCAN on three strongly magnetic metals, the net moment's fall with pressure was within 12% of the measured one in two of them, but three times too small in YFe₂, and in 29 crystals whose d ln m/d ln V was 1 or more, another meta-GGA found no magnetic order in half, and typically differed by a factor of two in the rest."}, "caution": "The crystal's structure or ground state is in some doubt; see the notes after the results.", "structure": {"cell": {"a": 7.598, "b": 8.557, "c": 3.401}, "sites": [["Lu", "4i", 0, 0.2239, 0], ["Ni", "2c", 0.5, 0, 0.5], ["Ni", "4g", 0.2737, 0, 0], ["B", "4h", 0.1125, 0, 0.5], ["B", "8q", 0.2331, 0.3497, 0.5]], "relaxed_in": "r²SCAN", "starting_structure": "a measured one from the Crystallography Open Database"}, "values": {"log_moment_slope_with_log_volume": 12.3, "hydrostatic_bulk_modulus_GPa": 202}, "ground_state": {"method": "r²SCAN", "program": "dft", "energy_above_hull_meV_per_atom": 0, "magnetic_order": "ferromagnetic", "kind_of_order_is_decided_in_this_method": false}, "notes_on_the_results": {"notes": ["With 2% less and more volume (steps of 0.02 in ln V), and the shape and atoms relaxed, in the same magnetic order, the pressure changes by +4.21 and −3.89 GPa, which is a bulk modulus of 202 GPa. Each 1% of volume changes a by 0.34%, b by 0.28% and c by 0.38%.", "The integral of the spin density's size, which is 0.05 μB per atom, changes by −29.93% when squeezed and by +19.45% when stretched, so d ln m/d ln V is 12.34. The net moment changes by −0.124 and +0.078 μB per formula unit.", "The remaining notes are on the crystal's structure and ground state.", "The magnetic order is undecided, since the lowest states are too close to rank with confidence. DFT often gives a metal weak moments that the real one lacks, so this one's may not be real."]}, "run_times": {"this_property": ["r²SCAN relaxation in a fixed cell, 6 runs (11 atoms, 784 k-points, spin-polarised): from 19 s (3 steps) to 38 s (4 steps) on 16 vCPUs (AMD EPYC), summing to 2.8 min."]}}